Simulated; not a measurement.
{"formula": "Mn2Fe2Co2GaAl", "space_group": "P-4m2", "property": "plasma frequency and Fermi velocity", "method": {"name": "r²SCAN", "program": "The DFT code and BoltzTraP2 26.3.1", "known_error": "In our tests on 28 metals, its plasma frequencies missed the measured ones by 13% in the median and were mostly too high, most of all in the magnets Fe and FeSn, at 1.7 and 2.6 times the measured."}, "notes": ["BoltzTraP2 interpolated the bands from 205 irreducible k-points. The sums over the Fermi surface are at 300 K, without spin–orbit coupling. The plasma frequency is Drude's, unscreened. All electrons are taken to have one mean free path λ, which isn't calculated. Correlations that make electrons heavier are left out.", "These are the figures of the magnetic order that is given, and can change much with that order.", "The remaining notes are on the crystal's structure and ground state.", "r²SCAN puts the magnetic metals Cr, Fe and Co too low in energy beside many of their compounds, so one that has been made can seem unstable, most of all where that element is among its competing phases.", "r²SCAN can give a metal moments that are too large, or that the real one lacks, and can choose the wrong order."], "caution": "The crystal's structure or ground state is in some doubt; see the notes after the results.", "structure": {"cell": {"a": 4.082, "c": 5.779}, "sites": [["Mn", "1a", 0, 0, 0], ["Mn", "1c", 0.5, 0.5, 0.5], ["Fe", "2g", 0, 0.5, 0.2511], ["Co", "2g", 0, 0.5, 0.7494], ["Ga", "1b", 0.5, 0.5, 0], ["Al", "1d", 0, 0, 0.5]], "relaxed_in": "r²SCAN", "starting_structure": "a calculated one from the Open Quantum Materials Database"}, "values": {"plasma_frequency_eV": 3.22, "rms_fermi_velocity_1e5_m_per_s": 2.83, "resistivity_times_mean_free_path_1e-16_ohm_m2": 14.5, "lowest_plasma_frequency_eV": 3.17, "highest_plasma_frequency_eV": 3.32, "resistivity_times_mean_free_path_along_best_axis_1e-16_ohm_m2": 14.4, "resistivity_times_mean_free_path_along_worst_axis_1e-16_ohm_m2": 14.9, "spin_polarisation_of_current_percent": 88}, "ground_state": {"method": "r²SCAN", "program": "dft", "energy_above_hull_meV_per_atom": 161, "magnetic_order": "ferrimagnetic", "kind_of_order_is_decided_in_this_method": false}, "notes_on_the_results": {"notes": ["The plasma frequency is 3.17 eV in the ab plane and 3.32 along c, with a root mean square of 3.22.", "The resistivity times λ is 14.4 × 10⁻¹⁶ Ω m² in the ab plane and 14.9 along c, with a harmonic mean of 14.5.", "The mean plasma frequency is 3.12 eV for the majority spin and 0.79 eV for the minority spin, which add in squares. In these sums the two spins have 0.54 and 0.06 states per eV and atom, with root-mean-square velocities of 2.89 and 2.20 × 10⁵ m/s. With one relaxation time, the current's spin polarisation is 88%, in favour of the majority spin.", "The remaining notes are on the crystal's structure and ground state.", "The magnetic order is undecided, since the lowest states are too close to rank with confidence."]}, "run_times": {"this_property": ["r²SCAN single point with band energies, 3 runs (8 atoms, 864 k-points, spin-polarised): from 14 s (bands at 84 k-points) to 35 s (bands at 320 k-points) on 16 vCPUs (AMD EPYC), summing to 73 s.", "BoltzTraP2, band interpolation and Boltzmann transport, 2 runs (8 atoms, 12 bands): 6 s (84 irreducible k-points) and 6 s (205 irreducible k-points) on 4 vCPUs (AMD EPYC).", "Together these used 20 vCPU-minutes."]}}